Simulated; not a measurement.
{"formula": "K2NpSe3", "space_group": "C2/m", "property": "altermagnetism and spin splitting", "method": {"name": "r²SCAN+rVV10", "program": "dft", "known_error": "Its classing of a given order agreed with a second analysis for all 137 antiferromagnets in our tests, so it is as sure as the calculated order and structure."}, "notes": ["These values belong to the calculated collinear order, which may well not be the real one, and another order would have others.", "The values leave out spin–orbit coupling.", "The remaining notes are on the crystal's structure and ground state.", "A partly filled 5f shell has several states in r²SCAN, and a calculation can end in one that is up to 0.1 eV per atom above the lowest, with another gap and another ranking of the magnetic orders.", "The moments on neptunium are the spins alone, without the orbital moment, which opposes the spin and is usually as large or larger. The real moments on neptunium, and their order, may be quite different, or they may vanish.", "r²SCAN puts the filled 5f levels of neptunium too high and the empty ones too low, so the real gap may be much wider than r²SCAN's.", "With spin–orbit coupling a gap in r²SCAN+rVV10 is usually too narrow, so it needn't be nearer the real one than the gap without.", "r²SCAN+rVV10 can choose the wrong magnetic order, or give one to a crystal that really has none."], "values": {"is_altermagnet": false, "largest_spin_moment_within_a_sphere_μB": 3.06}, "structure": {"cell": {"a": 7.469, "b": 12.922, "c": 7.967, "beta": 108.38}, "sites": [["K", "2a", 0, 0, 0], ["K", "2d", 0, 0.5, 0.5], ["K", "4g", 0, 0.3456, 0], ["Np", "4h", 0, 0.1678, 0.5], ["Se", "4i", 0.2014, 0, 0.7093], ["Se", "8j", 0.2423, 0.1854, 0.2867]], "relaxed_in": "r²SCAN+rVV10", "starting_structure": "a calculated one from the Alexandria database"}, "ground_state": {"method": "r²SCAN+rVV10", "program": "dft", "energy_above_hull_meV_per_atom": 0, "magnetic_order": "antiferromagnetic"}, "notes_on_the_results": {"notes": ["In the calculated order, spins are opposed in all of the Np–Np pairs at 4.30 Å and in all at 4.34 Å. The real crystal's pattern can be another.", "It isn't an altermagnet, since an inversion takes one spin's atoms to the other's, which makes the two spins' bands the same at every k-point. None of the orders that were searched is one.", "The remaining notes are on the crystal's structure and ground state.", "In rougher runs, whose k-points may differ, another magnetic order lies only 0.3 meV per Np below the one that is given, and has a gap in r²SCAN+rVV10 that is about 0.3 eV narrower. Relaxing the crystal in its magnetic order failed or led to another order, so its structure is not its own minimum."]}}